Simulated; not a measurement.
{"series": "Exchange of hydroxide, oxide or water for NO₃⁻, and a proton, to give M(IV) with 1 × nitrate, at a net charge of +2", "what_changes": "the element M", "about": "These values are gathered from the members' own records, and the series may have further members that aren't given here. A pair of members is compared in the methods that have both. The methods disagree on it if two put it in opposite orders, each by more than any stated margin, and it's otherwise too close to tell if one is within that margin. Signs are counted likewise. A percentage is null where the mean size is within the margin. Agreement between methods doesn't show that they're right.", "quantities": [{"quantity": "log₁₀ K of exchange, with 12 outer waters", "methods_and_checks": ["Single points in def2-TZVPD and SMD water, with any CCSD(T) in a local approximation (DLPNO) and near its basis limit, on B3LYP-D4's structures and vibrations of the lowest forms that a learned potential proposed, at 25 °C. Any CCSD(T) has ωB97M-V's outer waters. All methods share their arrangements, which scatter by about 6 kJ/mol a solute, so small differences between members may be chance. We found too few measured constants of this sort to check it. As a rough guide, this is the check of our binding constants. Against 553 binding constants that were measured, or follow from measured constants, ωB97M-V's values with 12 outer waters were 2.5 powers of ten off on average (50% of their mean size), with a mean error of +1.8.", {"for": ["Ti"], "about": "The local approximation can err more for a metal's oxo ions than for other species. On seven such reactions it was within 0.04 eV of canonical CCSD(T) for four, and off by 1.0, 2.2 and 2.3 powers of ten for the rest, the last being for HMnO₄'s pKa with no outer waters, which it puts at −2.0 against the canonical −4.3 (about 50% off)."}], "members": [{"member": "Ti", "note": "[TiO(H₂O)₅]²⁺ + NO₃⁻ + H⁺ ⇌ [Ti(NO₃)(OH)(H₂O)₄]²⁺ + H₂O.", "ωB97M-V": -5.8, "PBE0-D3(BJ)": -6.3, "r²SCAN-D4": -3.2}, {"member": "Zr", "note": "[Zr(OH)₂(H₂O)₆]²⁺ + NO₃⁻ + H⁺ ⇌ [Zr(NO₃)(OH)(H₂O)₅]²⁺ + 2 H₂O.", "ωB97M-V": 1.7, "PBE0-D3(BJ)": 3.9, "r²SCAN-D4": 2.0, "CCSD(T)": 3.9}, {"member": "Hf", "note": "[Hf(OH)₂(H₂O)₆]²⁺ + NO₃⁻ + H⁺ ⇌ [Hf(NO₃)(OH)(H₂O)₅]²⁺ + 2 H₂O.", "ωB97M-V": 3.8, "PBE0-D3(BJ)": 3.8, "r²SCAN-D4": 3.0, "CCSD(T)": 5.9}]}, {"quantity": "log₁₀ K of exchange, with no outer waters", "methods_and_checks": ["Single points in def2-TZVPD and SMD water, with any CCSD(T) in a local approximation (DLPNO) and near its basis limit, on B3LYP-D4's structures and vibrations of the lowest forms that a learned potential proposed, at 25 °C. Each species' form was chosen by ωB97M-V, allowing for outer waters, and so needn't be its lowest without them, or in another method. We found too few measured constants of this sort to check it. As a rough guide, this is the check of our binding constants. Against 553 binding constants that were measured, or follow from measured constants, ωB97M-V's values with no outer waters were 9.3 powers of ten off on average (185% of their mean size), with a mean error of +9.3.", {"for": ["Ti"], "about": "The local approximation can err more for a metal's oxo ions than for other species. On seven such reactions it was within 0.04 eV of canonical CCSD(T) for four, and off by 1.0, 2.2 and 2.3 powers of ten for the rest, the last being for HMnO₄'s pKa with no outer waters, which it puts at −2.0 against the canonical −4.3 (about 50% off)."}], "members": [{"member": "Ti", "note": "[TiO(H₂O)₅]²⁺ + NO₃⁻ + H⁺ ⇌ [Ti(NO₃)(OH)(H₂O)₄]²⁺ + H₂O.", "ωB97M-V": -8.9, "PBE0-D3(BJ)": -6.0, "r²SCAN-D4": -3.4, "LC-ωPBE-D3(BJ)": -8.0}, {"member": "Zr", "note": "[Zr(OH)₂(H₂O)₆]²⁺ + NO₃⁻ + H⁺ ⇌ [Zr(NO₃)(OH)(H₂O)₅]²⁺ + 2 H₂O.", "ωB97M-V": 1.6, "PBE0-D3(BJ)": 4.2, "r²SCAN-D4": 3.5, "LC-ωPBE-D3(BJ)": 4.6, "CCSD(T)": 5.5}, {"member": "Hf", "note": "[Hf(OH)₂(H₂O)₆]²⁺ + NO₃⁻ + H⁺ ⇌ [Hf(NO₃)(OH)(H₂O)₅]²⁺ + 2 H₂O.", "ωB97M-V": 1.2, "PBE0-D3(BJ)": 3.8, "r²SCAN-D4": 2.8, "LC-ωPBE-D3(BJ)": 4.1, "CCSD(T)": 5.0}]}, {"quantity": "the product's shortest bond from the centre to that ligand, in Å", "methods_and_checks": ["B3LYP-D4 in C-PCM water, with no outer waters. Each species' form was chosen by ωB97M-V, allowing for outer waters, and so needn't be its lowest without them, or in another method."], "members": [{"member": "Ti", "note": "In [Ti(NO₃)(OH)(H₂O)₄]²⁺.", "B3LYP-D4": 2.128}, {"member": "Zr", "note": "In [Zr(NO₃)(OH)(H₂O)₅]²⁺.", "B3LYP-D4": 2.278}, {"member": "Hf", "note": "In [Hf(NO₃)(OH)(H₂O)₅]²⁺.", "B3LYP-D4": 2.272}]}]}